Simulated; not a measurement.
{"series": "BHBr2*, on the clean faces of conductors", "what_changes": "the face", "about": "These values are gathered from the members' own records, and the series may have further members that aren't given here. A pair of members is compared in the methods that have both. The methods disagree on it if two put it in opposite orders, each by more than any stated margin, and it's otherwise too close to tell if one is within that margin. Signs are counted likewise. A percentage is null where the mean size is within the margin. Agreement between methods doesn't show that they're right.", "quantities": [{"quantity": "the energy of BHBr2(g) → BHBr2*, in eV", "methods_and_checks": ["Plane-wave PAW DFT. rev-vdW-DF2 made the structures and vibrations, from starts that learned potentials proposed, and r²SCAN+rVV10, optB88-vdW and RPBE are single points on those structures. optB88-vdW is close kin to rev-vdW-DF2, so their agreement shows little, and RPBE has no dispersion, so it binds large fragments too weakly. A star marks what is adsorbed. Each fragment is alone in its cell on a clean face, where a film that grows is crowded and rough. Energies are electronic, with no zero-point energy unless they say so. Against 9 binding energies of H, O and small molecules on Ru, Rh and Ir, derived from measurements, the mean absolute error was 0.33 eV (29% of the mean size) in rev-vdW-DF2, 0.49 (43%) in r²SCAN+rVV10, 0.33 (29%) in optB88-vdW and 0.29 (25%) in RPBE. In rev-vdW-DF2, all of them were too strong. RPBE's error is mostly that of NH₃ and two alkanes, which it binds too weakly or not at all. In rev-vdW-DF2, 7 differences between them of over 0.2 eV (0.61 on average) were 25% off, and 100% had the right sign. So rev-vdW-DF2 missed our pass mark (0.2 eV and 25%, with differences under 50% off and 85% right in sign). Trends between faces are barely tested. No measured case had a halogen, a precursor or a large ligand, or was on Mo or a compound."], "members": [{"member": "Mo(110)", "note": "In DFT 1 of its 2 starts didn't stay whole, and the lowest of those became BHBr* + Br*, so this minimum may be a high and short-lived one, whose energy is no guide to how strongly the face binds it.", "rev-vdW-DF2": -2.78, "r²SCAN+rVV10": -3.04, "optB88-vdW": -2.69, "RPBE": -1.74}, {"member": "Mo(111)", "rev-vdW-DF2": -2.9, "r²SCAN+rVV10": -3.21, "optB88-vdW": -2.9, "RPBE": -1.97}, {"member": "Mo(321)", "rev-vdW-DF2": -2.86, "r²SCAN+rVV10": -3.17, "optB88-vdW": -2.76, "RPBE": -1.84}, {"member": "W(110)", "note": "In DFT 1 of its 2 starts didn't stay whole, and the lowest of those became BHBr* + Br*, so this minimum may be a high and short-lived one, whose energy is no guide to how strongly the face binds it.", "rev-vdW-DF2": -2.82, "r²SCAN+rVV10": -3.16, "optB88-vdW": -2.69, "RPBE": -1.79}], "agreement": {"margin": 0.05, "all methods but RPBE": {"on_each_member's_sign": {"agree": 4, "disagree": 0}, "on_each_pair's_order": {"agree": 2, "disagree": 0, "too_close_to_tell": 4}}, "all methods": {"on_each_member's_sign": {"agree": 4, "disagree": 0}, "on_each_pair's_order": {"agree": 2, "disagree": 0, "too_close_to_tell": 4}}, "r²SCAN+rVV10 against rev-vdW-DF2": {"on_each_member's_sign": {"agree": 4, "disagree": 0}, "on_each_pair's_order": {"agree": 2, "disagree": 0, "too_close_to_tell": 4}, "mean_difference": -0.305, "mean_absolute_difference_as_percent_of_the_mean_size": 10.7, "mean_absolute_difference_in_changes_between_members_as_percent_of_their_mean_size": 60.0}, "optB88-vdW against rev-vdW-DF2": {"on_each_member's_sign": {"agree": 4, "disagree": 0}, "on_each_pair's_order": {"agree": 3, "disagree": 0, "too_close_to_tell": 3}, "mean_difference": 0.08, "mean_absolute_difference_as_percent_of_the_mean_size": 2.8, "mean_absolute_difference_in_changes_between_members_as_percent_of_their_mean_size": 100.0}, "RPBE against rev-vdW-DF2": {"on_each_member's_sign": {"agree": 4, "disagree": 0}, "on_each_pair's_order": {"agree": 3, "disagree": 0, "too_close_to_tell": 3}, "mean_difference": 1.0, "mean_absolute_difference_as_percent_of_the_mean_size": 35.4, "mean_absolute_difference_in_changes_between_members_as_percent_of_their_mean_size": 85.0}}}]}